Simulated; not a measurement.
{"formula": "VS2", "space_group": "P-3m1", "property": "magnetic ground state among collinear orders", "method": {"name": "r²SCAN+rVV10", "program": "dft", "known_error": "On metals of V to Ni other than oxides and halides in our tests, it told rightly whether a magnet has a net moment or is an antiferromagnet in 82 of 96, made strong magnets' net moments 14% too large on average, and gave moments to 13 of 22 that have no magnetic order. Its competing phases and elements may have used any of our builds. Put on one zero, their energies agreed within 0.13 meV per atom in nine of ten, but about one magnetic run in fifty ended in another state."}, "notes": ["The moments are spins alone, and a site's is that within a sphere whose radius is about 0.4 of its atom's shortest bond.", "The polarisation is averaged over about 0.1 eV.", "Moments that are too large can reverse the polarisation's sign, as they do in iron.", "A real form can lie above another if it is made at high pressure or temperature. DFT can also misrank two forms, as r²SCAN puts rutile above anatase, and hcp Co above bcc.", "In our tests, without rVV10, r²SCAN made most magnetic metals' net moments too large, a few by over half. A weak moment can be several times too large, and even a large one may not be real."], "caution": "Some of these results are doubtful; see the notes after them.", "structure": {"cell": {"a": 3.257, "c": 5.745}, "sites": [["V", "1a", 0, 0, 0], ["S", "2d", "1/3", "2/3", 0.2473]], "relaxed_in": "r²SCAN+rVV10", "starting_structure": "a calculated one from the Alexandria database"}, "values": {"magnetic_order": "ferromagnetic", "kind_of_order_is_decided_in_this_method": false, "net_moment_μB_per_formula_unit": 1.0, "magnetisation_T": 0.22, "site_moments_μB": {"V": 1.04, "S": -0.1}, "spin_polarisation_at_fermi_level_percent": 63, "list_of_orders": [{"order": "parallel spins", "energy_meV_per_magnetic_atom": 0}, {"order": "spins opposed in none of the V–V pairs at 3.26 Å and all at 5.75 Å", "energy_meV_per_magnetic_atom": 3.1}, {"order": "spins opposed in 1/3 of the V–V pairs at 3.26 Å and none at 5.75 Å", "energy_meV_per_magnetic_atom": 51}, {"order": "spins opposed in 1/3 of the V–V pairs at 3.26 Å and all at 5.75 Å", "energy_meV_per_magnetic_atom": 54}]}, "ground_state": {"method": "r²SCAN+rVV10", "program": "dft", "energy_above_hull_meV_per_atom": 27}, "notes_on_the_results": {"notes": ["By their coarse meshes of k-points, the list's energies can be several meV off.", "The crystal's relaxation moved far from the starting structure.", "The crystal's relaxation began in space group C2/m with 3 atoms in the primitive cell, and ended within 0.03 Å of the higher symmetry of space group P-3m1.", "Another structure of this formula, one from the Materials Project in space group P6_3/mmc, lies 13 meV per atom below the crystal.", "The magnetic order is undecided, since the lowest states are too close to rank with confidence. One of them has opposed spins and no net moment, and the values are for another.", "This is the lowest state found from 13 collinear starts. The list's distances and energies, per V, are from rougher runs with fewer k-points, on the structure relaxed from parallel spins. With the two compared states relaxed and with the full k-points, the best other state lies 2.8 meV per V higher. The list leaves out further states, from +62 up.", "The ground state's bands, in r²SCAN+rVV10, touch or overlap only slightly, and that functional can close a real gap."]}}